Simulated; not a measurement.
{"formula": "La3Au2Zn", "space_group": "P4/mmm", "property": "electric field gradients and quadrupole couplings", "method": {"name": "r²SCAN", "program": "dft", "known_error": "These runs use's own PAW data, which differ from the ground state's."}, "notes": ["The gradients are for atoms at rest. Vzz is the tensor's principal value of largest size. A coupling is the size of eQVzz/h, for the isotope's tabulated quadrupole moment Q (Stone, IAEA, INDC(NDS)-0833, 2021). A site's number counts its element's sites in the structure's order.", "Spin–orbit coupling is left out, which can move the gradients at and beside Au. In our tests it moved some heavy elements' by next to nothing, and Bi's in Bi₂Se₃ by over half."], "caution": "Some of these results are doubtful; see the notes after them.", "values": {"sites": {"La1": {"Vzz_1e21_V_per_m2": -0.94, "asymmetry": 0.0, "isotope": "139La", "quadrupole_coupling_size_MHz": 4.69, "highest_NQR_line_MHz": 1.0}, "La2": {"Vzz_1e21_V_per_m2": 3.04, "asymmetry": 0.0, "isotope": "139La", "quadrupole_coupling_size_MHz": 15.1, "highest_NQR_line_MHz": 3.24}, "Au": {"Vzz_1e21_V_per_m2": -3.06, "asymmetry": 0.0, "Vzz_axis": "along c", "isotope": "197Au", "quadrupole_coupling_size_MHz": 40.4, "highest_NQR_line_MHz": 20.2}, "Zn": {"Vzz_1e21_V_per_m2": 1.84, "asymmetry": 0.0, "isotope": "67Zn", "quadrupole_coupling_size_MHz": 5.43, "highest_NQR_line_MHz": 1.63}}}, "structure": {"cell": {"a": 3.775, "c": 11.223}, "sites": [["La", "1a", 0, 0, 0], ["La", "2g", 0, 0, 0.3357], ["Au", "2h", 0.5, 0.5, 0.1706], ["Zn", "1d", 0.5, 0.5, 0.5]], "relaxed_in": "r²SCAN", "starting_structure": "a calculated one from the Alexandria database"}, "ground_state": {"method": "r²SCAN", "program": "dft", "energy_above_hull_meV_per_atom": 38, "magnetic_order": "none"}, "notes_on_the_results": {"notes": ["By Löwdin's projections in the DFT code, Au's d orbitals hold 9.60 electrons, and dxy + dx²−y² − (dxz + dyz)/2 − dz² is 0.00, with z along the axis of Vzz. These counts move charge from anions to cations, so they compare only between sites with like neighbours, and to about 0.03 electron. A positive imbalance makes Vzz more positive, but uneven p orbitals, which aren't counted, often outweigh it.", "The gradient at Au is less sure than the known error says. Those of linear gold(I) were 11 to 38% too small, and those of square-planar gold(III) up to 1.9 mm/s off, most of all where the measured one is near zero.", "At La1, La2 and Zn, a coarser mesh of k-points may change the gradient by up to a quarter, or by 0.04 × 10²¹ V/m² where it is small."]}, "run_times": {"this_property": ["r²SCAN single point with electric field gradients (6 atoms, 2,420 k-points): 52 s on 4 vCPUs (Intel Xeon).", "r²SCAN single point with electric field gradients on a coarser k-mesh as a check (6 atoms, 1,152 k-points): 48 s on 4 vCPUs (Intel Xeon).", "r²SCAN single point (6 atoms, 588 k-points): 25 s on 4 vCPUs (AMD EPYC).", "Together these used 8.3 vCPU-minutes."]}}